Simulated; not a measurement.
{"formula": "Sc3Pd4P4", "space_group": "Immm", "property": "orbital make-up of the electronic states", "method": {"name": "r²SCAN, with Löwdin's projections of the states", "program": "our DFT code", "known_error": "In our tests on 61 crystals, our DFT code and VASP agreed within 0.05 eV on a centre and 1 point on a share nine times in ten, but another choice of orbitals often changes a share by 10 to 60% of itself, and typically moves a centre by 0.1 eV, or by 0.3 for an early metal's d and 0.7 for a metal's p."}, "notes": ["Our DFT code projects the states on free atoms' orbitals, made orthogonal by Löwdin's method, and our own script averages over energy, so counts and shares are approximate.", "A shell's centre is the mean energy of the middle 80% of its filled states, over all its element's atoms, and its marks are the means around their 10% and 90% points. Its count includes its share of the bonds, so a formally empty shell has one too.", "Energies are from the Fermi level, and states are counted down to −12 eV, or −17 for Sc 3d and P 3p. A shell may have gaps between its marks, so its centre is a mean and needn't be a level. Weight in a distant band can pull a mark far out, and the centre too.", "Densities of states are of both spins, and are converged to about 5%, except beside narrow peaks and in dips. Those at the Fermi level are averaged over about 0.1 eV, so beside a steep edge they take in its tail.", "The rest of the states lies in shells that aren't named, such as most elements' outer s, or in no orbital, as between the atoms. Most metals' empty p shells aren't projected on, so their neighbours' counts and shares take in part of that weight.", "The d shell of Sc is wide enough to take in part of the neighbours' states, so its weight in the filled states and at the Fermi level can be too high."], "values": {"filled_shells": {"Sc 3d": {"electrons_per_atom": 1.9, "centre_eV": -2.78, "lower_mark_eV": -7.8, "upper_mark_eV": -0.5}, "Pd 4d": {"electrons_per_atom": 9.1, "centre_eV": -4.15, "lower_mark_eV": -6.3, "upper_mark_eV": -1.9}, "P 3p": {"electrons_per_atom": 3.8, "centre_eV": -4.65, "lower_mark_eV": -6.9, "upper_mark_eV": -1.2}}, "states_at_the_fermi_level_per_eV_per_atom": 0.27, "mean_states_per_eV_per_atom_in_ranges_from_the_fermi_level": {"−1.5 to 0 eV": 0.4, "−0.3 to 0 eV": 0.29, "0 to 0.3 eV": 0.23, "0 to 1.5 eV": 0.48}, "shares_at_the_fermi_level_percent": {"Sc 3d": 39, "Pd 4d": 26, "P 3p": 25, "the rest": 10}, "states_at_the_fermi_level_per_eV_per_atom_of_its_element": {"Sc 3d": 0.4, "Pd 4d": 0.19, "P 3p": 0.19}}, "structure": {"cell": {"a": 3.901, "b": 6.839, "c": 12.954}, "sites": [["Sc", "2a", 0, 0, 0], ["Sc", "4j", 0.5, 0, 0.3753], ["Pd", "8l", 0, 0.2981, 0.331], ["P", "4h", 0, 0.1796, 0.5], ["P", "4i", 0, 0, 0.2166]], "relaxed_in": "r²SCAN", "starting_structure": "a calculated one from the Alexandria database"}, "ground_state": {"method": "r²SCAN", "program": "our DFT code", "energy_above_hull_meV_per_atom": 93, "magnetic_order": "none"}, "notes_on_the_results": {"notes": ["Within 1.5 eV of the Fermi level the density of states, per eV and atom and averaged over about 0.1 eV, is highest (0.68) at +1.35 eV. Within 1.5 eV of the Fermi level it is lowest (0.22) at +0.20 eV."]}, "run_times": {"this_property": ["Our DFT code, r²SCAN single point with density of states (11 atoms, 10×10×10 k-mesh, 18×18×18 k-mesh for the density of states): 98 s on 16 vCPUs (Intel Xeon)."]}}